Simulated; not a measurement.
{"material": "amorphous In₉₅Zr₅ oxide", "family": "amorphous oxide semiconductors", "design": {"base": "In", "second": "Zr", "second_percent": 5, "third": null, "third_percent": 0, "fourth": null, "fourth_percent": 0}, "nominal_atomic_percent": {"In": 37.62, "O": 60.4, "Zr": 1.98}, "method": "One cell of this glass, which learned potentials quenched from the melt and DFT then relaxed. One cell's values scatter about the glass's. Springs kept the hot anions from pairing. So fast a quench leaves more disorder than a real glass has, and the composition may really crystallise or unmix. VASP then calculated the cells in r²SCAN+rVV10 at one k-point, without spin. A cell counts as relaxed if no force is over 0.15 eV/Å. A learned potential proposes how the ions follow a strain or a field, and directions in which it slides are pinned. That can leave one cell's modulus a fifth too high. The moduli are Voigt's averages, an upper bound. Neighbours are counted within 1.32 times the cation's usual distance to its three nearest anions, and their means are over the cations. The mean bond length averages each kind of bond's median. The formation energy is from the elements' crystals and molecules, whose runs had their own cutoff and k-meshes, with no correction. The electrons' responses are plain r²SCAN's. ε∞ is from our DFT code, by perturbation theory on a 3×3×3 mesh, with the cells as VASP had relaxed them. The ions' part of κ is VASP's, with Born charges from a finite field at one k-point. The spectrum is VASP's, of independent electrons on a 3×3×3 mesh, with the empty bands raised by HSE06's shift. Tauc's line is fitted where α is 30,000 to 200,000 per cm, and no gap is given where it ends well below the cells' lowest transitions. The index is at 633 nm, from our DFT code's ε∞, with that spectrum's dispersion.", "check_against_measurements": {"summary": "Against measurements on dense films and bulk glasses of oxides and oxynitrides, this method's mean error, and its root-mean-square error in a change, were: density 1% low and 5% (45 cases); Young's modulus 18% low and 21% (29 cases); index 1% high and 3% (34 cases); dielectric constant κ 3% low and 37% (76 cases); Tauc gap 13% low and 23% (31 cases, and 1 with no value). Over amorphous materials of all sorts, they were 1% high and 2% for 50 bond lengths, and 1% high and 13% for 53 coordination numbers. No formation energy or thermal conductivity was compared. Those cases had ε∞ from VASP's finite field at one k-point, so the index and κ with our DFT code's ε∞ haven't been compared with measurements.", "properties": {"density": {"bar": "met", "least_change_taken_as_resolved": "12%"}, "Young's modulus": {"bar": "missed, with an error in a change of 21% (23% among films), against a bar of 11% and 64% for predicting no change", "least_change_taken_as_resolved": "26%"}, "refractive index": {"bar": "missed, with an error in a change of 4.1% among films, against a bar of 3.5% and 19% for predicting no change", "least_change_taken_as_resolved": "7%"}, "dielectric constant κ": {"bar": "missed, with an error in a change of 37% (45% among films), against a bar of 15% and 90% for predicting no change", "least_change_taken_as_resolved": "57%"}, "mean bond length": {"bar": "missed, with an error in a change of 2.7% among films, against a bar of 2% and 22% for predicting no change", "least_change_taken_as_resolved": "4%"}, "mean coordination number": {"bar": "missed, with an error in a change of 13% (15% among films), against a bar of 10% and 69% for predicting no change", "least_change_taken_as_resolved": "17%"}}}, "atoms_in_the_cell": {"In": 38, "O": 61, "Zr": 2}, "density_g_per_cm3": 6.927, "youngs_modulus_gpa": 111.759, "mean_coordination": 5.8, "mean_bond_length_angstrom": 2.174, "formation_energy_ev_per_atom": -1.902, "static_dielectric_constant": 20.212, "refractive_index": 2.201, "bulk_modulus_gpa": 82.87, "shear_modulus_gpa": 43.819, "electronic_dielectric_constant": 4.559, "hse06_gap_between_levels_at_gamma_ev": 2.277, "failures": [], "structure_from_the_learned_potential": {"cubic_cell_side_angstrom": 10.989, "positions_angstrom": {"In": [[6.663, 0.211, 1.971], [8.062, 5.811, 5.493], [10.137, 3.087, 5.74], [4.72, 1.509, 10.118], [2.324, 7.081, 8.99], [10.49, 8.531, 7.483], [7.906, 10.726, 9.586], [1.464, 5.828, 5.706], [7.031, 8.27, 6.773], [3.978, 5.933, 3.417], [5.828, 2.796, 5.073], [10.549, 5.019, 8.603], [1.36, 8.546, 3.085], [1.95, 4.256, 10.766], [5.017, 0.243, 6.998], [10.238, 10.724, 1.181], [2.481, 2.42, 6.988], [1.441, 3.144, 3.34], [5.986, 8.664, 3.848], [4.888, 8.957, 9.306], [7.427, 8.353, 0.734], [0.39, 0.231, 4.52], [10.53, 7.619, 10.704], [3.662, 9.145, 1.194], [7.663, 2.914, 10.836], [3.132, 8.6, 6.139], [10.631, 1.626, 9.034], [7.704, 6.098, 9.445], [2.005, 10.587, 9.128], [4.604, 5.586, 7.012], [9.318, 8.51, 4.265], [3.892, 0.245, 4.031], [7.544, 5.594, 2.043], [9.389, 2.403, 2.794], [4.703, 3.013, 2.095], [8.644, 0.143, 6.216], [10.972, 5.728, 2.745], [2.003, 1.074, 1.116]], "O": [[6.418, 4.744, 10.692], [7.983, 3.772, 5.667], [1.115, 2.19, 5.264], [3.35, 7.823, 2.819], [8.206, 3.704, 1.694], [7.588, 9.601, 5.211], [0.692, 3.395, 9.23], [10.531, 9.749, 3.056], [0.853, 5.993, 9.984], [1.4, 7.523, 7.022], [9.039, 1.381, 10.318], [4.145, 7.396, 7.929], [9.235, 9.344, 10.945], [8.58, 0.828, 1.818], [3.463, 9.865, 7.803], [2.025, 5.06, 3.809], [4.812, 9.721, 5.369], [1.912, 10.083, 1.685], [3.57, 6.647, 5.399], [0.894, 8.766, 9.307], [8.548, 4.147, 9.011], [6.839, 6.257, 7.511], [3.512, 5.266, 9.692], [6.331, 9.827, 8.069], [10.66, 4.936, 6.544], [5.387, 4.317, 3.667], [8.811, 6.369, 3.516], [0.802, 4.092, 1.491], [4.945, 10.078, 2.54], [4.029, 1.615, 5.63], [8.61, 6.579, 0.435], [0.438, 7.355, 1.542], [10.391, 3.936, 3.788], [7.608, 9.176, 2.617], [3.659, 7.777, 10.656], [9.601, 6.966, 8.842], [9.1, 10.119, 8.046], [6.251, 7.489, 10.126], [9.284, 2.019, 7.386], [5.643, 3.795, 6.972], [2.172, 10.021, 4.614], [5.905, 6.88, 1.87], [5.929, 1.954, 0.774], [3.062, 1.848, 2.837], [3.893, 4.907, 1.473], [6.807, 1.319, 6.432], [10.4, 9.853, 5.773], [2.701, 4.495, 6.892], [3.179, 2.517, 0.192], [9.48, 1.343, 4.663], [3.888, 1.519, 8.291], [1.126, 0.897, 7.766], [6.326, 7.036, 5.066], [6.669, 1.792, 9.161], [6.471, 10.158, 0.005], [0.326, 1.37, 2.48], [3.733, 10.589, 10.482], [0.335, 7.189, 4.337], [9.009, 7.532, 6.195], [5.762, 1.491, 3.445], [0.643, 0.479, 10.624]], "Zr": [[4.843, 5.976, 0.034], [7.386, 2.983, 7.653]]}}, "structure_relaxed_by_dft": {"cubic_cell_side_angstrom": 10.98, "positions_angstrom": {"In": [[6.651, 0.213, 1.966], [8.086, 5.795, 5.501], [10.142, 3.077, 5.738], [4.714, 1.514, 10.102], [2.321, 7.077, 8.972], [10.483, 8.525, 7.474], [7.899, 10.714, 9.586], [1.461, 5.822, 5.69], [7.021, 8.254, 6.779], [3.984, 5.929, 3.406], [5.857, 2.808, 5.05], [10.538, 5.018, 8.593], [1.355, 8.534, 3.082], [1.937, 4.252, 10.752], [5.019, 0.253, 6.987], [10.226, 10.714, 1.179], [2.482, 2.425, 6.976], [1.438, 3.14, 3.322], [5.97, 8.651, 3.851], [4.892, 8.959, 9.305], [7.425, 8.335, 0.748], [0.39, 0.228, 4.512], [10.512, 7.606, 10.696], [3.672, 9.138, 1.196], [7.667, 2.913, 10.834], [3.13, 8.599, 6.128], [10.62, 1.617, 9.025], [7.695, 6.085, 9.451], [1.999, 10.573, 9.114], [4.605, 5.585, 6.999], [9.291, 8.51, 4.253], [3.881, 0.253, 4.029], [7.483, 5.571, 2.091], [9.372, 2.399, 2.799], [4.707, 3.018, 2.081], [8.636, 0.142, 6.217], [10.928, 5.724, 2.736], [2.012, 1.066, 1.1]], "O": [[6.397, 4.726, 10.686], [7.975, 3.755, 5.647], [1.123, 2.187, 5.254], [3.348, 7.822, 2.821], [8.184, 3.699, 1.712], [7.57, 9.594, 5.216], [0.695, 3.387, 9.204], [10.523, 9.737, 3.049], [0.852, 5.987, 9.973], [1.4, 7.516, 7.012], [9.034, 1.377, 10.32], [4.156, 7.397, 7.919], [9.216, 9.329, 10.939], [8.568, 0.817, 1.827], [3.47, 9.861, 7.801], [2.048, 5.04, 3.807], [4.811, 9.717, 5.368], [1.925, 10.075, 1.695], [3.576, 6.647, 5.385], [0.89, 8.756, 9.3], [8.547, 4.137, 9.022], [6.834, 6.231, 7.514], [3.508, 5.256, 9.675], [6.341, 9.825, 8.071], [10.628, 4.944, 6.53], [5.458, 4.347, 3.621], [8.802, 6.358, 3.514], [0.777, 4.098, 1.482], [4.942, 10.075, 2.547], [4.037, 1.635, 5.614], [8.589, 6.549, 0.462], [0.431, 7.346, 1.54], [10.381, 3.935, 3.791], [7.609, 9.153, 2.631], [3.647, 7.776, 10.642], [9.581, 6.963, 8.839], [9.11, 10.118, 8.052], [6.242, 7.48, 10.128], [9.276, 2.02, 7.381], [5.634, 3.79, 6.952], [2.173, 10.012, 4.619], [5.867, 6.883, 1.882], [5.925, 1.95, 0.766], [3.069, 1.851, 2.819], [3.877, 4.903, 1.47], [6.807, 1.323, 6.426], [10.393, 9.843, 5.767], [2.695, 4.501, 6.886], [3.171, 2.523, 0.177], [9.471, 1.34, 4.659], [3.889, 1.53, 8.276], [1.132, 0.9, 7.751], [6.331, 7.018, 5.067], [6.666, 1.792, 9.151], [6.451, 10.139, 0.01], [0.327, 1.372, 2.47], [3.723, 10.595, 10.483], [0.332, 7.17, 4.331], [9.004, 7.528, 6.196], [5.765, 1.503, 3.433], [0.637, 0.467, 10.609]], "Zr": [[4.827, 5.973, 0.028], [7.377, 2.988, 7.647]]}}, "run_times": ["r²SCAN response to a field in our DFT code, 3 runs (101 atoms): 28 to 32 s each on one H100."]}